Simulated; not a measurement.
{"formula": "MgNiGe2O6", "space_group": "C2/c", "property": "orbital make-up of the electronic states", "method": {"name": "r²SCAN+U (U = 2.4 eV on Ni), with Löwdin's projections of the states", "program": "our DFT code", "known_error": "In our tests on eleven compounds of Cr to Ni, VASP's U, which acts on other orbitals than our DFT code's, gave the d states 1 to 9 points more of the valence edge, in one made the lowest empty state another band's, and moved the d states' centre up by up to 0.4 eV and the anion's p down by up to 0.6 in the five where those were compared, while another choice of orbitals often changes a share by 10 to 60% of itself."}, "notes": ["Our DFT code projects the states on free atoms' orbitals, made orthogonal by Löwdin's method, and our own script averages over energy, so counts and shares are approximate.", "A shell's centre is the mean energy of the middle 80% of its filled states, over all its element's atoms, and its marks are the means around their 10% and 90% points. Its count includes its share of the bonds, so a formally empty shell has one too.", "What a shell has below the lowest energy that is counted, as in the 2s bands of N, O and F, is left out, so its count can be short.", "Energies are from the valence-band top, and states are counted down to −12 eV, or −17 for Ge 4s. A shell may have gaps between its marks, so its centre is a mean and needn't be a level. Weight in a distant band can pull a mark far out, and the centre too.", "The U lowers the filled states of the shell that it acts on and raises the empty ones, so these figures depend on its size.", "The shares of the highest filled and the lowest empty state are means over any states that are degenerate with them. Those within 0.3 eV can differ, since a flatter band nearby can outweigh that state.", "The remaining notes are on the crystal's structure and ground state.", "In our tests on oxides of divalent Mn or Ni, the gap in r²SCAN with a U was mostly too narrow, by up to 1.8 eV.", "r²SCAN+U can choose the wrong magnetic order, or give one to a crystal that really has none."], "caution": "Some of these results are doubtful; see the notes after them.", "structure": {"cell": {"a": 10.534, "b": 8.825, "c": 5.483, "beta": 113.36}, "sites": [["Mg", "4e", 0, 0.2416, 0.25], ["Ni", "4e", 0, 0.5916, 0.25], ["Ge", "8f", 0.2097, 0.0929, 0.7064], ["O", "8f", 0.1104, 0.4078, 0.1581], ["O", "8f", 0.1179, 0.2585, 0.6551], ["O", "8f", 0.1458, 0.0468, 0.3595]], "relaxed_in": "r²SCAN+U (U = 2.4 eV on Ni)", "starting_structure": "a calculated one from the Alexandria database"}, "values": {"filled_shells": {"Ni 3d": {"electrons_per_atom": 8.2, "centre_eV": -2.14, "lower_mark_eV": -4.8, "upper_mark_eV": -0.5}, "Ge 4s": {"electrons_per_atom": 0.5, "centre_eV": -7.69, "lower_mark_eV": -8.8, "upper_mark_eV": -4.6}, "Ge 4p": {"electrons_per_atom": 1.0, "centre_eV": -4.56, "lower_mark_eV": -6.4, "upper_mark_eV": -2.1}, "O 2p": {"electrons_per_atom": 5.1, "centre_eV": -2.89, "lower_mark_eV": -6.1, "upper_mark_eV": -0.7}}, "shares_within_0.3_eV_of_the_valence_band_top_percent": {"O 2p": 71, "Ni 3d": 25, "Ge 4p": 1, "the rest": 3}, "shares_within_0.3_eV_of_the_conduction_band_bottom_percent": {"Ge 4s": 28, "O 2p": 11, "Ge 4p": 2, "Ni 3d": 1, "the rest": 58}, "shares_of_the_highest_filled_state_percent": {"O 2p": 73, "Ni 3d": 25, "Ge 4p": 1, "the rest": 2}, "shares_of_the_lowest_empty_state_percent": {"Ge 4s": 28, "O 2p": 8, "Ge 4p": 1, "the rest": 63}}, "ground_state": {"method": "r²SCAN+U", "program": "our DFT code", "energy_above_hull_meV_per_atom": 54, "magnetic_order": "antiferromagnetic"}, "notes_on_the_results": {"notes": ["The rest of the states lies in shells that aren't named, such as most elements' outer s, or in no orbital, as between the atoms. At the conduction-band bottom it is so large that the named shells are a poor description. Most metals' empty p shells aren't projected on, so their neighbours' counts and shares take in part of that weight.", "The remaining notes are on the crystal's structure and ground state.", "Another structure of this formula, one from the Materials Project in space group C2/c too but with its atoms arranged differently, lies 41 meV per atom below the crystal."]}, "run_times": {"this_property": ["Our DFT code, r²SCAN+U single point with density of states (40 atoms, 45 k-points, 420-point k-mesh for the density of states, spin-polarised): 3.8 min on 16 vCPUs (AMD EPYC)."]}}